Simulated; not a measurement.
{"formula": "Mn(CO3)(O2)", "space_group": "P1", "property": "refractive index and optical absorption", "method": {"name": "r²SCAN+U+rVV10 by independent particles, moved to HSE06's gap, without excitons, local fields, phonons or spin–orbit coupling", "program": "dft", "known_error": "We have no test on magnets, and in our tests on 54 other crystals with direct gaps over 1.2 eV, it missed the refractive index measured below the gap by 3% on average."}, "notes": ["Those differ slightly, which adds to the error of any difference between the runs, and can by itself fail a check.", "In a magnet one shift for all transitions is crude, and those within an ion's own shell, which colour many such crystals, are missing. Local fields would lower the index and the absorption most for light polarised perpendicular to its layers. In our tests on four layered semiconductors, that index less the one within the layers was 0.2 to 0.6 too high, so a large birefringence may be half the real one, and a small one many times too small or of the wrong sign.", "Local fields, which are strong in an O–O pair, would lower the index most along its bond, and can halve the birefringence.", "The onsets share the error of HSE06's gap. In our tests on 44 magnetic insulators of 3d metals, HSE06 missed the measured gap, mostly an edge of absorption, by 0.7 eV on average, and was usually too wide.", "Coordinates of k are in the reciprocal axes of the conventional cell.", "The remaining notes are on the crystal's structure and ground state.", "In our tests on oxides, the gap in r²SCAN with a U missed measured ones by 0.5 eV on average, and was about as often too wide as too narrow.", "r²SCAN+U+rVV10 can choose the wrong magnetic order, or give one to a crystal that really has none."], "caution": "The crystal's structure or ground state is in some doubt; see the notes after the results.", "values": {"refractive_index_at_long_wavelengths": 1.82, "electronic_permittivity": 3.35, "refractive_index_at_589_nm": 2.08, "refractive_index_at_589_nm_by_polarisation": {"at 22° from a": 1.76, "at 49° from b": 1.88, "at 35° from c": 2.59}, "birefringence_at_long_wavelengths": 0.479, "birefringence_at_589_nm": 0.828, "abbe_number": null, "onset_of_direct_absorption_at_1_per_μm_eV": 2.33, "onset_above_band_gap_eV": 0.18, "onset_of_direct_absorption_at_10_per_μm_eV": 2.41, "direct_absorption_at_589_nm_per_μm": 0, "efficiency_of_an_ideal_solar_cell_0.5_μm_thick_by_direct_absorption_percent": 13.9}, "structure": {"cell": {"a": 3.33, "b": 4.645, "c": 5.649, "alpha": 79.46, "beta": 98.73, "gamma": 92.14}, "sites": [["Mn", "1a", 0, 0, 0], ["C", "1a", 0.5703, 0.5589, 0.9244], ["O", "1a", 0.1242, 0.0443, 0.3727], ["O", "1a", 0.0043, 0.2453, 0.4553], ["O", "1a", 0.4701, 0.6811, 0.0958], ["O", "1a", 0.4979, 0.2808, 0.928], ["O", "1a", 0.7647, 0.7059, 0.7669]], "relaxed_in": "r²SCAN+U+rVV10 (U = 1.7 eV on Mn)", "starting_structure": "a calculated one from the Alexandria database"}, "ground_state": {"method": "r²SCAN+U+rVV10", "program": "dft", "energy_above_hull_meV_per_atom": 194, "magnetic_order": "ferrimagnetic"}, "notes_on_the_results": {"notes": ["Every transition is moved up by 1.12 eV, which makes the least direct gap 2.33 eV, as in HSE06. The band gap in HSE06 is 2.15 eV, and without phonons nothing is absorbed between the two.", "The transition across r²SCAN+U+rVV10's least direct gap, at the zone-boundary point k = (0, 0.5, 0.5), is weak: its Kane energy 2|p|²/m is 0.20 eV, as a mean over polarisations. No transition at that point up to 3.0 eV higher has a mean Kane energy of 1 eV. But absorption is strong just above that gap, so the transition across the least direct gap doesn't describe the edge.", "The polarisations' onsets lie close together: their spread, from where one reaches 1 per μm to where all do, is 0.05 eV.", "Up to 9 eV, the mean ε₂, smoothed by 0.1 eV, has peaks of 3.2 at 2.6 eV, 3.2 at 3.0 eV, 1.4 at 4.4 eV and 3.4 at 8.5 eV.", "The mean index rises by 0.2529 from 656 to 486 nm, for an Abbe number of 4.3, which doesn't count, since the crystal absorbs at or near those wavelengths.", "The mean indices, the absorption, its onsets and the efficiency are from n and k averaged over the three principal polarisations, whose permittivities are the eigenvalues of the complex tensor. The electronic permittivity is the mean of those eigenvalues in the static limit, and so needn't be the mean index squared.", "Sunlight (AM1.5G) offers 11.6 mA/cm² above the band gap of 2.15 eV, of which a film 500 nm thick on a mirror, with no reflection at its front, absorbs 8.2 by direct transitions. With only the radiative loss of a perfect absorber with that gap, a film's efficiency would be 13.9%.", "The remaining notes are on the crystal's structure and ground state.", "The crystal's relaxation moved far from the starting structure.", "The crystal holds O₂ or O₃ units that are hardly reduced. They gain from oxygen's fitted energy without having reacted, so it looks more stable than it is."]}, "run_times": {"this_property": ["HSE06 single point with band energies (7 atoms, 96 k-points, bands at 5 k-points, spin-polarised): 28 s on 16 vCPUs (Intel Xeon).", "PBEsol+U single point (7 atoms, 36 k-points, spin-polarised): 4 s on 4 vCPUs (Intel Xeon).", "PBEsol+U single point (7 atoms, 36 k-points, spin-polarised): 4 s on 16 vCPUs (Intel Xeon).", "HSE06 single point with band energies, 2 runs (7 atoms, 96 k-points, bands at 5 k-points, spin-polarised): 3.5 to 4.2 min each on 16 vCPUs (Intel Xeon).", "PBEsol+U search for the lowest filling of the orbitals (7 atoms, 36 k-points, spin-polarised, light settings): 5 s on 4 vCPUs (Intel Xeon).", "r²SCAN+U+rVV10 single point with independent-particle optics, 2 runs (7 atoms, 480 k-points, spin-polarised): 2.4 min (1 k-point for the optics, 15 empty bands) and 24 min (25 empty bands, k·p interpolation between the k-points) on 4 vCPUs (Intel Xeon).", "Together these used 3.9 vCPU-hours."]}}